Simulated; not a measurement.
{"step": "SiH2Cl2* → SiH2Cl* + Cl*", "covered_by": "Me-amd*, 4 in the cell, or 2.7 a nm²", "abbreviations": {"Me-amd": "N,N'-dimethylacetamidinate, C4H9N2"}, "face": "CoSi₂(111)", "about": "Part of a network of reactions for the thermal atomic layer deposition of CoSi2 on itself. The slab was cut from the crystal at rev-vdW-DF2's lattice (a = 5.349 Å), and is 10.7 Å thick, with its lowest 50% of atoms held and Si outermost. In rev-vdW-DF2 it had the lowest surface energy of 18 endings of 9 low-index faces that aren't polar, each in its smallest cell, at chemical potentials midway between those of the film's equilibria with its two neighbouring solids. In rev-vdW-DF2's tests of this slab with Cl, CO and an adatom, a finer k-mesh than the energies' moved an energy of adsorption by up to 0.02 eV (1.6%), a wider cell (where the site was the same) by 0.01 eV (1.2%), and more held layers by 0.09 eV (7.5%), where the percentages are of those energies' mean size.", "method": "Plane-wave PAW DFT in our DFT code. rev-vdW-DF2 made the structures and vibrations, from starts that learned potentials proposed, and r²SCAN+rVV10, optB88-vdW and RPBE are single points on those structures. optB88-vdW is close kin to rev-vdW-DF2, so their agreement shows little. RPBE has no dispersion, so it binds large fragments too weakly, to the slab and to each other. A star marks what is adsorbed. Energies are electronic, with no zero-point energy unless they say so. PET-MAD ran with D3 dispersion. The slab is Co48Si96, with its lowest 72 atoms held, in a cell of 1.49 nm² by 30 Å, with a dipole correction. Its k-mesh is 2×2 shifted for structures and 3×3 shifted for energies, which are extrapolated from a Gaussian smearing of 0.2 eV. Each energy had a search for lower electronic states. rev-vdW-DF2's also tested for a magnet, and the other methods have spin only where it found one. In a bond or a structure the slab's atoms are marked (s) and the layer's (l), and z is from the slab's highest atom under the layer alone. Atoms count as bonded within 1.22 times the sum of their covalent radii plus 0.1 Å, and hollows of different stacking aren't told apart. Wavenumbers are with the slab held still, so by the reduced mass the stretch of a bond to one of its atoms is too low, by up to about half where that atom is much the lighter. The layer is held still too, so the stretch of a heavy atom's bond to one of its light atoms can be several times too low. The layer's copies are spectators, and whatever the equation names is added to them. Every structure has that same count, which stay whole on the slab but are arranged anew, and its energy is taken against the layer alone, as its own search arranged it, which needn't be the lowest way. What is added can squeeze the spectators into the rest of a small cell, which can cost more than on a wide face at this coverage. Only a metal atom that is added, bare or in a complex, may bond to spectators, and not if one of its ligands is their like. Any other bond to one counts as another species, and so as another step. Whether such a layer would form, or last at a process's temperature, isn't tested here. Each reactant and product is at its lowest found, in a cell of its own with the whole layer. But SiH2Cl2* was sought by landing the free molecule, so a lower form may lie behind a barrier. A path may pass through such a form, and the values still count from the given one.", "the_layer_alone_in_rev-vdW-DF2": {"copies_by_their_bonds": {"N to 1 Co; N to 1 Si": 3, "N to 1 Co and 1 Si; N to 1 Si": 1}}, "search": "The learned potential PET-MAD began 18 scans and 40 guesses with the bonds half made, tried tops in 112 further arrangements of the spectators, and refined the lowest. DFT tried 1 of its lowest paths, and a lower one may exist. Moves between sites, of the spectators too, are taken to be faster than the step.", "known_errors": ["Against 15 barriers of small molecules on Ru, Rh, Ir and NiAl, derived from measurements (three are those of functionals that match molecular beams, one of them RPBE), the mean absolute error was 0.41 eV (46% of the mean size) in rev-vdW-DF2, 0.50 (55%) in r²SCAN+rVV10, 0.35 (39%) in optB88-vdW and 0.16 (18%) in RPBE. On average rev-vdW-DF2 put the 7 from the gas 0.56 eV (77%) too low, the 5 splittings on the surface 0.29 eV (31%) too low and the 3 recombinations 0.28 eV (22%) too high. In rev-vdW-DF2, 29 differences between them of over 0.2 eV (0.87 on average) were 58% off, and 86% had the right sign. So rev-vdW-DF2 missed our pass mark (0.2 eV and 25%, with differences under 50% off and 85% right in sign). RPBE met it. Trends between faces are barely tested. No measured case had a halogen, a precursor or a large ligand, or was on Mo or a silicide.", "That check is of clean faces. Among spectators only two values were checked, water's binding among O on Ru and CO's barrier to burning among O on Rh (with 0.44 of a layer, against the measured 0.5), and the mean absolute error was 0.18 eV (20% of the mean size) in rev-vdW-DF2, 0.33 (37%) in r²SCAN+rVV10, 0.18 (21%) in optB88-vdW and 0.27 (30%) in RPBE. These are too few for a pass.", "A lower arrangement may exist. A fragment that is no step's reactant has seldom had such a start.", "Of 161 random states and tops on covered faces, a search twice as long from another seed found one lower by over 0.1 eV for 29 (18%), by 1.12 eV at most, and only a higher one for 25. It found one for 1 of the 2 that had none.", "In 14 random cases with no spin in the narrower cells, VASP's r²SCAN+rVV10 gave the saddles' heights over their two ends within 0.008 eV of this program's on average (1.0% of their mean size), and 0.04 eV at worst."], "outcome": "The top is a saddle that was converged on DFT's forces, with a negative curvature along its mode. DFT relaxations from its two sides gave the structures before and after it. Those could stop at 0.05 eV/Å, so either may be a shelf and no true minimum.", "top_above_the_reactants_eV": {"covered": {"rev-vdW-DF2": 0.19, "r²SCAN+rVV10": 0.21, "optB88-vdW": 0.2, "RPBE": 0.45, "range": "0.26 eV, 99% of their mean size (0.02 eV without RPBE)"}, "clean": {"rev-vdW-DF2": 0.79, "r²SCAN+rVV10": 0.86, "optB88-vdW": 0.88, "RPBE": 1.01}}, "top_above_the_free_molecule_eV": {"covered": {"rev-vdW-DF2": -0.57, "r²SCAN+rVV10": -0.4, "optB88-vdW": -0.82, "RPBE": 0.82, "range": "1.64 eV, 251% of their mean size (0.42 eV without RPBE)", "signs": "differ, but only by RPBE's"}, "clean": {"rev-vdW-DF2": 0.44, "r²SCAN+rVV10": 0.49, "optB88-vdW": 0.43, "RPBE": 1.19}}, "top_above_the_products_eV": {"covered": {"rev-vdW-DF2": 1.5, "r²SCAN+rVV10": 1.7, "optB88-vdW": 1.44, "RPBE": 1.37, "range": "0.33 eV, 22% of their mean size (0.26 eV without RPBE)"}, "clean": {"rev-vdW-DF2": 1.54, "r²SCAN+rVV10": 1.83, "optB88-vdW": 1.47, "RPBE": 1.41}}, "reaction_energy_eV": {"covered": {"rev-vdW-DF2": -1.31, "r²SCAN+rVV10": -1.49, "optB88-vdW": -1.23, "RPBE": -0.93, "range": "0.56 eV, 45% of their mean size (0.26 eV without RPBE)", "signs": "agree"}, "clean": {"rev-vdW-DF2": -0.74, "r²SCAN+rVV10": -0.97, "optB88-vdW": -0.59, "RPBE": -0.4}}, "rates": {"about": "By transition-state theory, at kT/h over the highest in free energy of the top and the two sides, with no tunnelling, diffusion or count of equivalent paths. Where two fragments meet, a constant is per site, and is to be multiplied by both coverages. The adsorbate's atoms vibrate harmonically on a rigid slab, with imaginary modes and those under 50 cm⁻¹ raised to that, which understates the entropy of what is loosely bound. They leave out the layer's own vibrations and the entropy of its arrangements.", "°C": [200, 300, 400], "forward": {"rev-vdW-DF2_zero_point_change_to_the_top_eV": -0.03, "rev-vdW-DF2_prefactor_over_the_top_at_300_°C_per_s": "1.0e+12", "log10_rate_constant_per_s": {"rev-vdW-DF2": [10.3, 10.6, 10.8], "r²SCAN+rVV10": [10.1, 10.4, 10.7], "optB88-vdW": [10.2, 10.5, 10.8], "RPBE": [7.6, 8.4, 8.9], "range": [2.7, 2.2, 1.9], "range_without_RPBE": [0.2, 0.2, 0.1]}}, "backward": {"rev-vdW-DF2_zero_point_change_to_the_top_eV": -0.02, "rev-vdW-DF2_prefactor_over_the_top_at_300_°C_per_s": "6.6e+12", "log10_rate_constant_per_s": {"rev-vdW-DF2": [-2.9, -0.2, 1.8], "r²SCAN+rVV10": [-5.1, -2.0, 0.3], "optB88-vdW": [-2.3, 0.4, 2.3], "RPBE": [-1.6, 0.9, 2.7], "range": [3.5, 2.9, 2.4], "range_without_RPBE": [2.8, 2.4, 2.0]}}, "from_the_gas": {"about": "Of an ideal gas that is trapped at every collision, and then either leaves or takes this step, on 15 sites a nm². It assumes a free way to where the path begins, which may be a ready hole in the layer, so the real chance may be orders of magnitude lower.", "collisions_per_site_and_s_at_10_Pa": [8000.0, 7300.0, 6700.0], "log10_chance_per_collision_if_the_way_in_is_free": {"rev-vdW-DF2": [0.0, -0.1, -0.2], "r²SCAN+rVV10": [-0.3, -0.8, -1.1], "optB88-vdW": [0.0, 0.0, 0.0], "RPBE": [-13.0, -11.4, -10.2], "range": [13.0, 11.4, 10.2], "range_without_RPBE": [0.3, 0.8, 1.1]}}}, "in_rev-vdW-DF2": {"apart": {"SiH2Cl2*": "no bond to the slab", "Cl*": "Cl to 1 Si", "SiH2Cl*": "Si to 1 Co and 1 Si"}, "along_the_path": {"before": {"eV_against_the_top_on_the_structures_mesh": -0.18, "parting_Cl1–Si2_Å": 2.12, "bonded": "no bond to the slab"}, "top": {"eV_against_the_top_on_the_structures_mesh": 0.0, "parting_Cl1–Si2_Å": 2.78, "bonded": "Si to 1 Si"}, "after": {"eV_against_the_top_on_the_structures_mesh": -0.09, "parting_Cl1–Si2_Å": 3.8, "bonded": "Si to 1 Si"}}, "at_the_top": {"bonds_to_the_slab_Å": {"Si2–Si(s)": [2.43]}, "own_bonds_Å": {"Si2–H3": 1.48, "Si2–H4": 1.49, "Si2–Cl5": 2.13}, "bader_charge_e": -0.65, "bader_charges_e": {"Cl1": -0.75, "Si2": 2.11, "H3": -0.64, "H4": -0.61, "Cl5": -0.76}, "work_function_eV": {"the_layer_alone": 2.35, "with_it": 3.91}, "wavenumbers_cm-1": "87i 62 79 102 107 124 177 222 408 494 690 713 773 2087 2187", "to_the_nearest_spectators_Å": ["Cl5–H(l) 2.58", "Cl1–H(l) 2.60", "Cl1–H(l) 2.63"], "structure_Å": "Cl1 0.00 0.00 4.35; Si2 -0.60 1.57 2.13; H3 -1.97 1.12 2.47; H4 0.49 0.61 1.79; Cl5 -0.23 3.24 3.41; Si(s) -0.58 2.60 -0.08; H(l) -2.09 4.99 3.07; H(l) -1.71 -1.43 3.01; H(l) 1.39 -1.84 3.10"}}, "notes": ["Some of the clean face's values are from a cell of another width.", "The two faces' tops are bound in unlike ways, so their difference includes a change of path.", "In RPBE the reactant lies above the free molecule at this structure, so barriers and rates from that state mean little there."], "doubts": ["The barrier to getting through the layer from the gas has no estimate here, and may be what limits this step.", "Some of these results are doubtful; see the notes after them."], "notes_on_the_results": {"doubts": ["In rev-vdW-DF2 the minimum just after the top is shallow, and lies about 1.41 eV above the products' own states. The way on from there wasn't followed, so the barrier may be too low.", "Past the top one product has yet to bond to the surface. DFT didn't follow the rest of the way, so the barrier may be too low."]}, "run_times": ["a search for a fragment's layers with the learned potential PET-MAD (249 atoms): 7,604 s on 16 vCPUs (AMD EPYC).", "anneals by molecular dynamics, and relaxations with a learned potential, and not DFT (204 atoms): 134 s on one shared H100.", "relaxations with a learned potential, and not DFT (204 atoms): 2 s on one shared H100.", "rev-vdW-DF2 relaxation of a slab in our DFT code, 4 runs (204 atoms): 276 to 642 s each on 16 vCPUs (AMD EPYC).", "rev-vdW-DF2 single point on a slab in our DFT code, with a search for lower electronic states, 2 runs (204 to 209 atoms): 382 to 492 s each on 32 vCPUs (AMD EPYC, Intel Xeon).", "a search for a fragment's poses with the learned potential PET-MAD (149 atoms): 615 s on 16 vCPUs (AMD EPYC).", "a search for a step's saddles with the learned potential PET-MAD, 2 runs (149 to 209 atoms): 2,669 to 6,572 s each on 16 vCPUs (AMD EPYC, Intel Xeon).", "a search for a fragment's poses among spectators with the learned potential PET-MAD (209 atoms): 1,028 s on 16 vCPUs (Intel Xeon).", "rev-vdW-DF2 search for a saddle and its ends in our DFT code, with the learned potential PET-MAD choosing the steps (209 atoms): 2,016 s on 16 vCPUs (Intel Xeon).", "r²SCAN+rVV10 single point on a slab in our DFT code, with a search for lower electronic states, 2 runs (204 to 209 atoms): 199 to 687 s each on 32 vCPUs (AMD EPYC, Intel Xeon).", "optB88-vdW single point on a slab in our DFT code, with a search for lower electronic states, 2 runs (204 to 209 atoms): 60 to 76 s each on 32 vCPUs (AMD EPYC).", "RPBE single point on a slab in our DFT code, with a search for lower electronic states, 2 runs (204 to 209 atoms): 61 to 142 s each on 32 vCPUs (AMD EPYC, Intel Xeon).", "rev-vdW-DF2 single point on a slab in our DFT code, with a search for lower electronic states (204 atoms): 116 s on 16 vCPUs (Intel Xeon).", "rev-vdW-DF2 force constants of an adsorbate by finite differences in our DFT code (209 atoms): 728 s on 16 vCPUs (AMD EPYC)."]}